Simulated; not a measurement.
{"material": "amorphous Sb₄₅Te₅₅", "nominal_atomic_percent": {"Sb": 45.0, "Te": 55.0}, "how_its_cells_were_made": "A learned potential (a NEP) cooled 6 melts of about 100 atoms (starting temperature 1200 K) at 0.7 to 6.3 K/ps, under 0.3 GPa, and another, PET-MAD, annealed them. VASP, in r²SCAN+rVV10 without spin, then relaxed each glass's atoms and volume at 0 K. The melts were cooled under a load, which was chosen to bring six trial glasses near their measured densities. So fast a quench leaves more disorder than a real glass has, and the composition may really crystallise or unmix.", "cell": "Number 1 of 6. One cell's values scatter about the glass's.", "atoms_in_the_cell": {"Sb": 44, "Te": 54}, "structure": {"method": "A learned potential's quench, last relaxed in r²SCAN+rVV10 by our DFT code.", "cubic_cell_side_angstrom": 15.09, "positions_angstrom": {"Sb": [[13.13, 5.91, 0.79], [13.66, 10.06, 4.07], [11.82, 11.1, 11.24], [12.75, 6.79, 9.15], [0.62, 8.47, 0.94], [7.15, 12.32, 8.44], [12.25, 14.07, 14.06], [8.63, 5.15, 10.41], [4.85, 9.4, 3.19], [1.27, 14.29, 3.58], [0.69, 3.79, 2.84], [0.57, 7.97, 3.78], [11.63, 11.38, 15.08], [14.91, 8.56, 10.07], [5.33, 14.59, 8.4], [7.29, 8.15, 7.5], [3.95, 9.97, 9.3], [11.75, 3.37, 0.15], [1.99, 5.97, 7.9], [7.81, 6.1, 0.1], [7.45, 12.95, 14.02], [11.48, 10.64, 7.25], [10.35, 7.53, 4.67], [5.18, 2.72, 0.88], [3.42, 2.38, 5.11], [4.33, 10.59, 13.95], [2.31, 11.97, 2.09], [8.76, 1.05, 6.33], [0.4, 11.02, 13.51], [9.72, 1.32, 13.13], [8.53, 7.73, 11.82], [5.52, 2.2, 11.98], [6.16, 4.01, 7.55], [2.04, 1.19, 13.61], [12.73, 0.67, 6.47], [9.77, 12.0, 2.08], [7.07, 5.62, 3.81], [13.01, 1.95, 2.36], [5.79, 14.64, 3.41], [1.25, 14.86, 7.38], [11.45, 14.45, 10.12], [14.98, 3.69, 10.6], [3.52, 8.53, 0.73], [4.32, 13.73, 11.03]], "Te": [[1.41, 8.81, 7.58], [10.45, 14.0, 7.51], [6.26, 11.08, 10.85], [11.54, 8.97, 2.51], [9.35, 10.78, 13.54], [14.13, 14.93, 0.91], [8.79, 14.46, 0.94], [5.24, 0.23, 14.05], [14.63, 2.45, 13.17], [8.04, 7.92, 2.34], [7.82, 3.51, 13.13], [1.75, 5.91, 10.8], [7.37, 1.47, 8.85], [14.33, 13.37, 12.27], [8.29, 14.41, 11.7], [0.34, 1.99, 5.8], [0.85, 5.36, 0.41], [2.56, 0.96, 10.86], [5.57, 11.88, 1.97], [5.3, 10.87, 6.87], [2.39, 12.34, 9.46], [2.59, 5.12, 4.51], [12.71, 8.26, 6.29], [3.6, 14.17, 5.25], [5.82, 5.26, 10.1], [2.61, 12.86, 14.15], [10.82, 0.68, 3.78], [10.97, 2.04, 10.69], [3.7, 3.69, 13.67], [9.09, 5.91, 7.58], [10.35, 3.64, 4.37], [14.65, 11.27, 1.5], [11.69, 12.99, 3.85], [13.16, 9.08, 12.63], [10.07, 9.61, 9.44], [6.26, 2.42, 4.51], [7.61, 13.61, 5.26], [11.24, 2.98, 7.18], [2.75, 1.7, 1.93], [13.54, 5.72, 3.57], [2.49, 10.32, 4.5], [12.85, 5.23, 11.55], [9.36, 3.78, 1.6], [13.99, 0.47, 9.09], [5.09, 5.57, 1.79], [2.45, 9.33, 12.21], [5.33, 6.75, 5.87], [8.7, 9.67, 5.57], [14.37, 5.03, 7.56], [13.78, 11.13, 9.03], [3.56, 2.97, 7.91], [6.1, 7.53, 13.25], [10.27, 6.82, 13.83], [15.05, 12.94, 5.77]]}}, "density": {"method": "The volume that VASP's r²SCAN+rVV10 gave after the learned potential's quench.", "known_error": "It was about 4% under the measured density in 32 chalcogenide glasses and films.", "g_per_cm3": 5.92}, "thermal_conductivity": {"method": "Calculated by the harmonic theory of Allen and Feldman, in r²SCAN+rVV10 without spin, by our plane-wave PAW DFT code. That relaxed the cell's atoms again at its volume, to 0.003 eV/Å, and found its force constants by perturbation theory, at 300 eV and Γ. They were interpolated to 4×4×4 wavevectors, with the long-ranged forces of the Born charges. A mode's diffusivity sums its couplings to the others by the heat flux, and we gave that sum's delta function a Gaussian's standard deviation of 0.27 meV, which is four spacings of the lower half of the modes. The modes have Bose–Einstein statistics, and the structure is frozen at every temperature. Anharmonicity, the long free paths of sound waves, any electrons' heat and a film's interfaces are left out.", "known_error": "It usually reads low, and it failed its check on changes. For about 35 chalcogenide glasses and films at room temperature, it gave a median of about 0.75 of the measured value, and 0.6 to 1.15 for eight in ten. Most bulk selenides read about 0.7, as did Ge₂Sb₂Te₅, the best-measured film, while one laboratory's films and two Te-rich glasses mostly read high. It followed the changes among bulk Ge–Ga–Se glasses, but among like tellurides it did worse than assuming none. Other temperatures are unchecked, and many such glasses soften or crystallise below 600 K.", "at_300_k_w_per_m_k": 0.162, "along_x_y_and_z_at_300_k_w_per_m_k": [0.161, 0.164, 0.16], "by_temperature_w_per_m_k": {"100 K": 0.151, "150 K": 0.158, "200 K": 0.16, "250 K": 0.161, "300 K": 0.162, "400 K": 0.163, "500 K": 0.163, "600 K": 0.163}}, "dielectric_response": {"method": "Perturbation theory in r²SCAN+rVV10 by our DFT code, on one shifted k-point, with the ions' part from the harmonic modes at Γ. One soft mode can dominate that part in a cell.", "known_error": "These weren't checked against measurements, and defect levels in a quenched cell's gap can inflate them. In 99 chalcogenide cells the electronic constant was a median 6% above that of a method in VASP, and the static one 9%. In this cell, the program warned that the k-points may be too few for this response.", "electronic_dielectric_constant": 20.8, "static_dielectric_constant": 72.1, "mean_born_charges_e": {"Sb": 2.91, "Te": -2.37}}, "notes_on_the_results": {"remarks": ["4 of the 6 melts showed Bragg peaks at first, and ended amorphous only when cooled again, faster."]}, "run_times": ["r²SCAN+rVV10 relaxation, perturbation theory with a field and Allen–Feldman sums in our DFT code (98 atoms): 3,778 s on 16 vCPUs (AMD EPYC)."]}